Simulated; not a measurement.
{"formula": "Cu2AlBS4", "space_group": "I-4", "property": "point defect", "of": {"defect": "Cu vacancy", "site": ["Cu", "2c", 0, 0.5, 0.25]}, "method": {"name": "r²SCAN supercell at one k-point, searched from several starting structures in PBEsol, corrected for its size, and set against HSE06's band edges", "program": "VASP 6.6.1, with our DFT code for the band edges and the permittivity, and pydefect 0.10.1 for the correction", "known_error": "This sort of defect wasn't checked systematically, but donors' levels deeper than 0.1 eV were 0.4 eV from measured ones on average, and anion vacancies' 0.6 eV; formation energies were 0.5 eV off for Schottky and Frenkel pairs, nearly all in halides, and a like calculation of neutral oxygen vacancies was 0.8 eV off."}, "notes": ["Charges from +1 to −1 were calculated, in a supercell of 48 atoms whose images lie 9.5 Å apart. There, at one mean-value k-point, away from Γ, VASP relaxed seven defect structures with PBEsol, and then, with r²SCAN, the best at each charge that the defect held. A relaxation stops, often at its first step in the second functional, once it is predicted to gain under 4 meV more in the first or 8 meV in the second, and that gain is counted. One that runs out of steps may have up to 50 meV left. The size correction (after Kumagai and Oba) uses a static permittivity of 8.5. Of two sites it is on the one that is lowest at a charge of −1, by 0.09 eV in PBEsol. Its other charges were started only there, and on another site its levels may differ.", "The remaining notes are on the crystal's structure and ground state.", "r²SCAN puts Cu's and Ag's filled d levels too high, so such a compound's gap is typically 0.6 to 1.1 eV too narrow, and can close."], "caution": "Some of these results are doubtful; see the notes after them.", "structure": {"cell": {"a": 5.122, "c": 9.85}, "sites": [["Cu", "2a", 0, 0, 0], ["Cu", "2c", 0, 0.5, 0.25], ["Al", "2b", 0, 0, 0.5], ["B", "2d", 0, 0.5, 0.75], ["S", "8g", 0.2192, 0.2794, 0.6362]], "relaxed_in": "r²SCAN", "starting_structure": "a calculated one, made by putting other elements into a structure from the Materials Project or the Crystallography Open Database and relaxing it with the learned potential PET-OMat"}, "values": {"host_band_gap_eV": 3.0, "stable_charges": [0, -1], "transition_levels": [{"charges": "0/-1", "above_valence_band_eV": 0.19, "below_conduction_band_eV": 2.81, "kind": "shallow acceptor"}], "formation_energy_with_fermi_level_at_valence_band_top_eV": {"0": 0.99, "-1": 1.18}, "formation_energy_with_fermi_level_in_mid_gap_eV": -0.32, "growth_for_these_energies": {"favours_the_defect": "most", "chemical_potentials_from_elements_at_0_K_eV": {"Cu": -0.35}, "in_equilibrium_with": ["the phases into which the crystal would decompose, in its place", "solid CuBS₂ from the Materials Project", "solid B₂S₃ from our own calculations", "solid Cu₃BS₄ from Alexandria"]}, "opposite_growth": {"chemical_potentials_from_elements_at_0_K_eV": {"Cu": 0.0}, "in_equilibrium_with": ["the phases into which the crystal would decompose, in its place", "elemental Cu"], "adds_to_formation_energy_eV": 0.35}}, "ground_state": {"method": "r²SCAN", "program": "our DFT code", "energy_above_hull_meV_per_atom": 12, "magnetic_order": "none"}, "notes_on_the_results": {"notes": ["Aligned by the mean electrostatic potential, HSE06's valence-band top lies 0.76 eV below r²SCAN's, and its conduction-band bottom 0.08 eV above r²SCAN's, whose gap is 2.16 eV with the supercell's settings. Unless it is said below, a deep level stays put while those edges move, so its depth changes by that edge's shift.", "The level (0/−1) is shallow: no deeper state of its hole was found by a search that began in PBEsol, and a hydrogen-like model with a calculated band mass of 1 free-electron masses binds it by roughly 0.19 eV.", "At a charge of −1, its 4 nearest S (at first 2.32 Å away) move by under 0.05 Å on average.", "These energies put the crystal 12 meV per atom above its competing phases of other formulas, which is within the functional's error, so it is taken as level with them, which narrows the chemical potentials' range or fixes them.", "With the Fermi level less than 1.82 eV below the conduction-band bottom its energy is below zero, so it would form until it had pushed the Fermi level back.", "HSE06 often makes so wide a gap too narrow, by a few tenths of an eV or, in the widest, by over 2 eV, so levels may lie further from one edge or both than is given, and one just inside the true gap may be missed. The edges' error also passes into the formation energies of charged states, and of those with a shallow or localised carrier."]}, "run_times": {"this_property": ["Our DFT code, r²SCAN single point (8 atoms, 75 k-points): 6 s on 4 vCPUs (AMD EPYC).", "Our DFT code, HSE06 single point with band energies (8 atoms, 75 k-points, bands at 4 k-points): 32 s on 16 vCPUs (AMD EPYC).", "Our DFT code, r²SCAN single point with band energies (8 atoms, 128 k-points, bands at 4 k-points): 6 s on 4 vCPUs (AMD EPYC).", "Our DFT code, r²SCAN DFPT Γ-point phonons, permittivity and Born charges with their ground state (8 atoms, 128 k-points, further k-points of its own for the field's response): 17 s on 16 vCPUs (AMD EPYC).", "pydefect, finite-size charge corrections, 6 runs: 2 to 3 s each on 4 vCPUs (AMD EPYC), summing to 15 s.", "Its runs, timed or not, include those on the perfect crystal, and any on an element, but not those behind its hull of competing phases."]}}